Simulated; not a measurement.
{"formula": "K2TiSi6O15", "space_group": "P-1", "property": "large polarons", "method": {"name": "r²SCAN, by Fröhlich's model and Feynman's solution of it, from the band masses, the Born charges and the vibrations at Γ", "program": "dft", "known_error": "In our tests on six simple semiconductors and halides, the electrons' coupling lay within 20% of the value that follows from measurements in five (listed by Devreese, arXiv:cond-mat/0004497) and was half of it in CuCl (whose measured phonon we took from memory), and holes, edges of d or f bands and compounds of Pb, Bi or Po weren't tested."}, "notes": ["Masses are in electron masses, at the polar phonons' energy from each band edge, and α is the Fröhlich coupling. The model leaves out short-range forces, which can trap a carrier whatever its α.", "Here k is in the reciprocal vectors of the cell that is given.", "The remaining notes are on the crystal's structure and ground state.", "In a wide-gap oxide of Ti, V, Nb, Ta, Mo or W, the gap in r²SCAN is typically 0 to 15% below the measured edge of absorption, by our tests."], "caution": "Some of these results are doubtful; see the notes after them.", "values": {"electron_frohlich_coupling": 16.3, "electron_polaron_binding_meV": null, "electron_polaron_mass_m_e": null, "hole_frohlich_coupling": 9.04, "hole_polaron_binding_meV": null, "hole_polaron_mass_m_e": null, "mean_longitudinal_polar_phonon_meV": 65}, "structure": {"cell": {"a": 6.917, "b": 7.28, "c": 7.494, "alpha": 99.28, "beta": 105.72, "gamma": 112.92}, "sites": [["K", "2i", 0.288, 0.7152, 0.8166], ["Ti", "1a", 0, 0, 0], ["Si", "2i", 0.1482, 0.8334, 0.3711], ["Si", "2i", 0.3049, 0.1899, 0.7444], ["Si", "2i", 0.3128, 0.495, 0.3124], ["O", "1h", 0.5, 0.5, 0.5], ["O", "2i", 0.116, 0.2613, 0.6453], ["O", "2i", 0.1152, 0.2685, 0.1906], ["O", "2i", 0.1724, 0.9116, 0.1888], ["O", "2i", 0.2053, 0.6394, 0.3917], ["O", "2i", 0.2644, 0.105, 0.9211], ["O", "2i", 0.3036, 0.0124, 0.5803], ["O", "2i", 0.448, 0.6067, 0.1798]], "relaxed_in": "r²SCAN", "starting_structure": "a measured one from the Crystallography Open Database"}, "ground_state": {"method": "r²SCAN", "program": "dft", "energy_above_hull_meV_per_atom": 0, "magnetic_order": "none"}, "notes_on_the_results": {"notes": ["ε∞ is 2.70 and ε₀ is 7.86, and 1/ε∞ − 1/ε₀, as a mean over directions, is 0.243. The longitudinal polar modes that screen most lie between 15 and 147 meV. One mean stands for them only roughly.", "Electrons, at the zone-boundary point k = (0, 0.5, −0.5): the conductivity mass is 16, and α uses ⟨√m⟩² = 18. Summed over the polar modes, α is 16.27, and with a mean phonon of 66 meV the length √(ħ/2mω) is 1.8 Å. The polaron is bound by 2030 meV, and its mass is 31000. With the band's anisotropy, the coupling is taken to add to the polaron's mass as α = 18.26 would in a round band. By direction and band, the masses run from about 10 to 50 or more, so one mass stands for them only roughly. The polaron's binding and mass count as no value, since so strongly coupled a carrier may well trap itself and hop, which a large polaron's model doesn't describe.", "Holes, at the zone-boundary point k = (−0.5, 0.5, 0.5): the conductivity mass is 4.2, and α uses ⟨√m⟩² = 5.3. Summed over the polar modes, α is 9.04, and with a mean phonon of 64 meV the length √(ħ/2mω) is 3.3 Å. The polaron is bound by 737 meV, and its mass is 1000. With the band's anisotropy, the coupling is taken to add to the polaron's mass as α = 11.65 would in a round band. By direction and band, the masses run from about 2.3 to 28 or more, so one mass stands for them only roughly. The polaron's binding and mass count as no value, since so strongly coupled a carrier may well trap itself and hop, which a large polaron's model doesn't describe."]}, "run_times": {"this_property": ["r²SCAN DFPT Γ-point phonons, permittivity and Born charges with their ground state (24 atoms, 36 k-points, further k-points of its own for the field's response): 99 s on 16 vCPUs (Intel Xeon).", "r²SCAN single point with band energies, 2 runs (24 atoms, 36 k-points, bands at 189 k-points): 27 to 38 s each on 16 vCPUs (Intel Xeon).", "Together these used 44 vCPU-minutes."]}}